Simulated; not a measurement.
{"material": "Ru(0001) on PtSi(210) (MnP structure)", "family": "metal films on ceramics with which they would react", "design": {"metal": "Ru(0001)", "substrate": "PtSi(210)"}, "interface": "Ru(0001) on PtSi(210) (MnP structure)", "metal_structure": "hcp", "model": "A clean film on a clean face, at 0 K. It is strained to a common cell with at least six of its atoms to a layer, and never to a smaller one or a multiple of that, even where the two lattices match, so it usually meets the face at many different sites. The work of adhesion is the work to part them, or twice the metal's surface energy if that is less. The contact angle follows from it by the Young–Dupré equation.", "method": "r²SCAN+rVV10 with PAW at 450 eV, in the DFT code. The learned potential PET-MAD searched for the face's reconstruction and the film's placing, and DFT relaxed the lowest that it found, with the ceramic's lower half held and the film's outer layers rigid. There is no dipole correction. Each material's crystal and surface energy, and an insulator's band edges, were calculated once beforehand, and aren't among this design's timed runs.", "check_against_measurements": {"summary": "This method failed its check. On 45 pairs that would react, changes in the work of adhesion were 1.3 J/m² from those of liquid drops, mostly read at second hand, where 0.45 was allowed and predicting none gives 0.94. Under half of the large changes had the right sign. The drops' works were divided by 0.78, for temperature. A real drop lies on the products of its reaction, while this film lies on the unreacted crystal. The angle was not scored, and the height and any barrier are unchecked.", "properties": {}}, "warnings": ["To fit the cell, the film is strained by over 7% in one direction, far more than a thick film would hold. The work to part is that strained film's, while the metal's surface energy, which sets the contact angle and caps the work of adhesion, is the unstrained one."], "caution": "Some of these results are doubtful; see the notes after them.", "work_of_adhesion_J_per_m2": 3.47, "work_to_part_J_per_m2": 3.47, "work_to_part_before_sides_relax_J_per_m2": 4.23, "work_to_part_by_PET_MAD_J_per_m2": 2.59, "given_back_as_sides_relax_J_per_m2": {"film": 0.55, "ceramic": 0.21}, "contact_angle_degrees": 86, "metal_surface_energy_J_per_m2": 3.24, "ceramic_surface_energy_mean_of_both_faces_J_per_m2": 1.63, "first_layer_above_highest_ceramic_atom_angstrom": 1.62, "first_layer_to_nearest_ceramic_atom": {"Ru–Si": {"least_angstrom": 2.33, "mean_angstrom": 2.69, "film_atoms": 18, "film_atoms_near_the_least": 11, "near_means_within_angstrom": 0.35}, "Ru–Pt": {"least_angstrom": 2.6, "mean_angstrom": 2.85, "film_atoms": 18, "film_atoms_near_the_least": 13, "near_means_within_angstrom": 0.35}}, "in_the_top_angstrom_of_a_cell_of_the_bare_face": "2 Si and 2 Pt", "area_angstrom2": 108.2, "film_principal_strains": [0.0525, -0.0921], "angle_as_laid_between_film_shortest_in_plane_bond_and_face_shortest_repeat_degrees": 21.0, "k_mesh": [3, 2, 1], "crystals": ["PtSi is indexed in Pnma, with a = 5.602 Å, b = 3.598 Å, c = 5.934 Å, as DFT relaxed it. It started from the Crystallography Open Database's entry 2106969, which PET-MAD relaxed first."], "structure_relaxed_by_PET_MAD": {"cell_angstrom": [[-9.12, 0.0, 0.0], [0.0, -11.868, 0.0], [0.0, 0.0, 27.48]], "elements": ["Si", "Si", "Si", "Si", "Pt", "Pt", "Pt", "Pt", "Pt", "Pt", "Pt", "Pt", "Si", "Si", "Si", "Si", "Si", "Si", "Si", "Si", "Pt", "Pt", "Pt", "Pt", "Pt", "Pt", "Pt", "Pt", "Si", "Si", "Si", "Si", "Si", "Si", "Si", "Si", "Pt", "Pt", "Pt", "Pt", "Pt", "Pt", "Pt", "Pt", "Si", "Si", "Si", "Si", "Si", "Si", "Si", "Si", "Pt", "Pt", "Pt", "Pt", "Pt", "Pt", "Pt", "Pt", "Si", "Si", "Si", "Si", "Ru", "Ru", "Ru", "Ru", "Ru", "Ru", "Ru", "Ru", "Ru", "Ru", "Ru", "Ru", "Ru", "Ru", "Ru", "Ru", "Ru", "Ru", "Ru", "Ru", "Ru", "Ru", "Ru", "Ru", "Ru", "Ru", "Ru", "Ru", "Ru", "Ru", "Ru", "Ru", "Ru", "Ru", "Ru", "Ru", "Ru", "Ru", "Ru", "Ru", "Ru", "Ru", "Ru", "Ru", "Ru", "Ru", "Ru", "Ru", "Ru", "Ru", "Ru", "Ru", "Ru", "Ru", "Ru", "Ru", "Ru", "Ru", "Ru", "Ru", "Ru", "Ru", "Ru", "Ru", "Ru", "Ru", "Ru", "Ru", "Ru", "Ru", "Ru", "Ru"], "positions_angstrom": [[-1.328, -2.23, 5.5], [-1.328, -8.164, 5.5], [-5.888, -0.741, 5.501], [-5.888, -6.675, 5.501], [-3.506, -1.153, 5.881], [-3.506, -7.087, 5.881], [-8.067, -1.817, 5.883], [-8.067, -7.752, 5.883], [-4.966, -4.889, 6.846], [-4.966, -10.823, 6.846], [-0.406, -4.015, 6.846], [-0.406, -9.949, 6.846], [-2.42, -5.294, 6.981], [-2.42, -11.229, 6.981], [-6.98, -3.608, 6.982], [-6.98, -9.543, 6.982], [-8.96, -0.367, 7.447], [-8.96, -6.301, 7.447], [-4.399, -2.604, 7.444], [-4.399, -8.538, 7.444], [-6.331, -1.231, 8.015], [-6.331, -7.165, 8.015], [-1.772, -1.738, 8.015], [-1.772, -7.672, 8.015], [-7.828, -4.789, 8.986], [-7.828, -10.723, 8.986], [-3.268, -4.112, 8.986], [-3.268, -10.047, 8.986], [-5.278, -5.445, 9.333], [-5.278, -11.379, 9.333], [-0.718, -3.456, 9.333], [-0.718, -9.39, 9.333], [-7.199, -2.544, 9.762], [-7.201, -8.416, 9.83], [-2.616, -0.441, 9.795], [-2.602, -6.385, 9.83], [-0.075, -1.147, 10.096], [-0.069, -7.097, 10.238], [-4.588, -1.82, 10.055], [-4.575, -7.72, 10.194], [-1.474, -4.777, 11.207], [-1.581, -10.663, 11.177], [-6.116, -4.19, 11.161], [-6.073, -10.045, 11.164], [-8.105, -5.474, 11.773], [-8.072, -11.442, 11.542], [-3.517, -3.449, 11.511], [-3.492, -9.245, 11.694], [-5.424, -0.525, 11.913], [-5.449, -6.473, 12.101], [-0.915, -2.382, 12.002], [-0.902, -8.326, 12.185], [-2.979, -1.228, 12.274], [-2.876, -7.073, 12.618], [-7.364, -1.818, 12.159], [-7.466, -7.724, 12.446], [-4.385, -4.71, 13.277], [-4.34, -10.803, 13.252], [-8.888, -3.878, 13.382], [-8.96, -10.15, 13.28], [-1.886, -5.092, 13.751], [-1.963, -11.476, 13.649], [-6.133, -3.047, 13.808], [-6.457, -9.541, 13.651], [-12.487, -4.721, 15.693], [-10.022, -3.999, 15.808], [-7.536, -3.166, 15.684], [-13.29, -2.455, 15.086], [-13.285, -7.259, 15.51], [-10.789, -6.752, 15.445], [-8.307, -5.876, 15.489], [-14.982, -5.266, 15.55], [-11.646, -9.26, 15.519], [-9.114, -8.576, 15.538], [-6.655, -7.834, 15.43], [-12.662, -11.883, 15.601], [-9.963, -11.164, 15.651], [-7.497, -10.614, 15.515], [-14.143, -9.835, 15.642], [-10.718, -13.582, 15.313], [-8.355, -12.853, 14.496], [-6.09, -12.709, 15.57], [-13.48, -5.862, 17.668], [-10.96, -5.259, 17.719], [-8.352, -4.525, 17.708], [-14.729, -3.674, 17.565], [-14.312, -8.325, 17.659], [-11.824, -7.742, 17.656], [-9.295, -7.065, 17.636], [-6.84, -6.456, 17.657], [-12.713, -10.322, 17.687], [-10.192, -9.624, 17.663], [-7.667, -9.016, 17.639], [-13.702, -13.073, 17.682], [-11.188, -12.343, 17.64], [-8.662, -11.658, 17.77], [-6.132, -11.066, 17.666], [-12.011, -2.982, 17.484], [-9.511, -2.286, 17.641], [-7.077, -13.522, 17.763], [-12.154, -4.629, 19.853], [-9.621, -3.97, 19.853], [-7.087, -3.31, 19.853], [-13.674, -2.651, 19.853], [-13.167, -7.266, 19.853], [-10.634, -6.607, 19.853], [-8.101, -5.948, 19.853], [-14.687, -5.288, 19.853], [-11.647, -9.244, 19.853], [-9.114, -8.585, 19.853], [-6.581, -7.926, 19.853], [-12.661, -11.882, 19.853], [-10.127, -11.222, 19.853], [-7.594, -10.563, 19.853], [-14.181, -9.904, 19.853], [-11.141, -13.86, 19.853], [-8.607, -13.201, 19.853], [-6.074, -12.541, 19.853], [-13.336, -5.728, 21.98], [-10.803, -5.068, 21.98], [-8.27, -4.409, 21.98], [-14.856, -3.75, 21.98], [-14.35, -8.365, 21.98], [-11.816, -7.706, 21.98], [-9.283, -7.047, 21.98], [-6.749, -6.387, 21.98], [-12.83, -10.343, 21.98], [-10.296, -9.684, 21.98], [-7.763, -9.025, 21.98], [-13.843, -12.981, 21.98], [-11.31, -12.321, 21.98], [-8.776, -11.662, 21.98], [-6.243, -11.003, 21.98], [-12.323, -3.09, 21.98], [-9.79, -2.431, 21.98], [-7.256, -13.64, 21.98]]}, "structure_relaxed_by_DFT": {"cell_angstrom": [[-9.12, 0.0, 0.0], [0.0, -11.868, 0.0], [0.0, 0.0, 27.48]], "elements": ["Si", "Si", "Si", "Si", "Pt", "Pt", "Pt", "Pt", "Pt", "Pt", "Pt", "Pt", "Si", "Si", "Si", "Si", "Si", "Si", "Si", "Si", "Pt", "Pt", "Pt", "Pt", "Pt", "Pt", "Pt", "Pt", "Si", "Si", "Si", "Si", "Si", "Si", "Si", "Si", "Pt", "Pt", "Pt", "Pt", "Pt", "Pt", "Pt", "Pt", "Si", "Si", "Si", "Si", "Si", "Si", "Si", "Si", "Pt", "Pt", "Pt", "Pt", "Pt", "Pt", "Pt", "Pt", "Si", "Si", "Si", "Si", "Ru", "Ru", "Ru", "Ru", "Ru", "Ru", "Ru", "Ru", "Ru", "Ru", "Ru", "Ru", "Ru", "Ru", "Ru", "Ru", "Ru", "Ru", "Ru", "Ru", "Ru", "Ru", "Ru", "Ru", "Ru", "Ru", "Ru", "Ru", "Ru", "Ru", "Ru", "Ru", "Ru", "Ru", "Ru", "Ru", "Ru", "Ru", "Ru", "Ru", "Ru", "Ru", "Ru", "Ru", "Ru", "Ru", "Ru", "Ru", "Ru", "Ru", "Ru", "Ru", "Ru", "Ru", "Ru", "Ru", "Ru", "Ru", "Ru", "Ru", "Ru", "Ru", "Ru", "Ru", "Ru", "Ru", "Ru", "Ru", "Ru", "Ru", "Ru", "Ru"], "positions_angstrom": [[-1.328, -2.23, 5.5], [-1.328, -8.164, 5.5], [-5.888, -0.741, 5.501], [-5.888, -6.675, 5.501], [-3.506, -1.153, 5.881], [-3.506, -7.087, 5.881], [-8.067, -1.817, 5.883], [-8.067, -7.752, 5.883], [-4.966, -4.889, 6.846], [-4.966, -10.823, 6.846], [-0.406, -4.015, 6.846], [-0.406, -9.949, 6.846], [-2.42, -5.294, 6.981], [-2.42, -11.229, 6.981], [-6.98, -3.608, 6.982], [-6.98, -9.543, 6.982], [-8.96, -0.367, 7.447], [-8.96, -6.301, 7.447], [-4.399, -2.604, 7.444], [-4.399, -8.538, 7.444], [-6.331, -1.231, 8.015], [-6.331, -7.165, 8.015], [-1.772, -1.738, 8.015], [-1.772, -7.672, 8.015], [-7.828, -4.789, 8.986], [-7.828, -10.723, 8.986], [-3.268, -4.112, 8.986], [-3.268, -10.047, 8.986], [-5.278, -5.445, 9.333], [-5.278, -11.379, 9.333], [-0.718, -3.456, 9.333], [-0.718, -9.39, 9.333], [-7.275, -2.528, 9.739], [-7.256, -8.409, 9.812], [-2.657, -0.451, 9.782], [-2.641, -6.386, 9.821], [-0.17, -1.161, 10.167], [-0.122, -7.097, 10.236], [-4.607, -1.807, 10.074], [-4.609, -7.716, 10.195], [-1.539, -4.753, 11.186], [-1.624, -10.664, 11.137], [-6.14, -4.181, 11.112], [-6.133, -10.055, 11.123], [-8.137, -5.454, 11.687], [-8.117, -11.45, 11.525], [-3.545, -3.438, 11.499], [-3.528, -9.272, 11.64], [-5.51, -0.541, 11.922], [-5.538, -6.49, 12.083], [-0.969, -2.232, 12.224], [-0.958, -8.261, 12.245], [-3.122, -1.212, 12.346], [-2.965, -7.087, 12.584], [-7.418, -1.854, 12.128], [-7.542, -7.72, 12.396], [-4.445, -4.753, 13.219], [-4.473, -10.758, 13.216], [-8.925, -3.935, 13.312], [-9.01, -10.129, 13.215], [-1.941, -5.103, 13.666], [-2.11, -11.212, 13.545], [-6.176, -3.092, 13.732], [-6.535, -9.484, 13.597], [-12.545, -4.7, 15.606], [-10.119, -3.932, 15.696], [-7.573, -3.169, 15.592], [-13.297, -2.461, 14.915], [-13.353, -7.238, 15.38], [-10.865, -6.765, 15.344], [-8.393, -5.819, 15.43], [-15.047, -5.295, 15.464], [-11.738, -9.298, 15.369], [-9.211, -8.588, 15.451], [-6.724, -7.804, 15.364], [-12.686, -11.906, 15.508], [-10.042, -11.214, 15.548], [-7.553, -10.591, 15.438], [-14.231, -9.84, 15.591], [-10.761, -13.558, 14.67], [-8.363, -12.793, 14.42], [-6.126, -12.705, 15.472], [-13.558, -5.861, 17.564], [-11.037, -5.251, 17.617], [-8.471, -4.472, 17.622], [-14.855, -3.724, 17.527], [-14.394, -8.313, 17.57], [-11.899, -7.735, 17.573], [-9.377, -7.06, 17.536], [-6.922, -6.407, 17.571], [-12.802, -10.323, 17.577], [-10.294, -9.641, 17.527], [-7.755, -9.019, 17.545], [-13.776, -13.082, 17.521], [-11.293, -12.37, 17.619], [-8.749, -11.642, 17.665], [-6.22, -11.069, 17.582], [-12.154, -3.025, 17.507], [-9.587, -2.181, 17.331], [-7.181, -13.526, 17.671], [-12.251, -4.63, 19.73], [-9.717, -3.971, 19.73], [-7.184, -3.312, 19.73], [-13.771, -2.652, 19.73], [-13.264, -7.268, 19.73], [-10.731, -6.608, 19.73], [-8.197, -5.949, 19.73], [-14.784, -5.29, 19.73], [-11.744, -9.246, 19.73], [-9.211, -8.586, 19.73], [-6.677, -7.927, 19.73], [-12.757, -11.883, 19.73], [-10.224, -11.224, 19.73], [-7.69, -10.564, 19.73], [-14.277, -9.905, 19.73], [-11.237, -13.861, 19.73], [-8.704, -13.202, 19.73], [-6.17, -12.542, 19.73], [-13.433, -5.729, 21.858], [-10.9, -5.07, 21.858], [-8.366, -4.41, 21.858], [-14.953, -3.751, 21.858], [-14.446, -8.366, 21.858], [-11.913, -7.707, 21.858], [-9.379, -7.048, 21.858], [-6.846, -6.388, 21.858], [-12.926, -10.345, 21.858], [-10.393, -9.685, 21.858], [-7.859, -9.026, 21.858], [-13.94, -12.982, 21.858], [-11.406, -12.323, 21.858], [-8.873, -11.663, 21.858], [-6.339, -11.004, 21.858], [-12.42, -3.092, 21.858], [-9.886, -2.432, 21.858], [-7.353, -13.641, 21.858]]}, "notes_on_the_results": {"warnings": ["The first layer has been pulled out of shape. For 1 of its 18 Ru, the nearest atom of the film's other layers is 3.40 Å away, against 2.56 Å as it was laid. Parting the film just behind that layer wasn't calculated.", "The ceramic itself would cleave for less than the work of adhesion, at 3.26 J/m².", "By PET-MAD's energies of known phases, these two would react, by 0.16 eV an atom. This is their contact before any new phase has grown."]}, "run_times": ["search of a film's placings with PET-MAD (136 atoms): 157 s on 16 vCPUs (AMD EPYC).", "r²SCAN+rVV10 relaxation of a slab, 5 runs (64 to 136 atoms): 89 to 1,290 s each on 16 vCPUs (AMD EPYC, Intel Xeon)."]}